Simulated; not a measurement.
{"formula": "Sc8CoAg2", "space_group": "Cm", "property": "plasma frequency and Fermi velocity", "method": {"name": "r²SCAN", "program": "The DFT code and BoltzTraP2 26.3.1", "known_error": "In our tests on 28 metals, its plasma frequencies missed the measured ones by 13% in the median and were mostly too high, most of all in the magnets Fe and FeSn, at 1.7 and 2.6 times the measured."}, "notes": ["BoltzTraP2 interpolated the bands from 2003 irreducible k-points. The sums over the Fermi surface are at 300 K, without spin–orbit coupling. The plasma frequency is Drude's, unscreened. All electrons are taken to have one mean free path λ, which isn't calculated. Correlations that make electrons heavier are left out.", "These are the figures of the magnetic order that is given, and can change much with that order.", "The remaining notes are on the crystal's structure and ground state.", "r²SCAN puts the magnetic metals Cr, Fe and Co too low in energy beside many of their compounds, so one that has been made can seem unstable, most of all where that element is among its competing phases."], "caution": "The crystal's structure or ground state is in some doubt; see the notes after the results.", "values": {"plasma_frequency_eV": 1.77, "rms_fermi_velocity_1e5_m_per_s": 2.01, "resistivity_times_mean_free_path_1e-16_ohm_m2": 34.2, "lowest_plasma_frequency_eV": 1.29, "highest_plasma_frequency_eV": 2.3, "resistivity_times_mean_free_path_along_best_axis_1e-16_ohm_m2": 22.7, "resistivity_times_mean_free_path_along_worst_axis_1e-16_ohm_m2": 53.6, "spin_polarisation_of_current_percent": -4}, "structure": {"cell": {"a": 6.943, "b": 14.843, "c": 5.538, "beta": 122.73}, "sites": [["Sc", "2a", 0, 0, 0], ["Sc", "2a", 0.4646, 0, 0.6459], ["Sc", "4b", -0.0056, 0.1107, 0.485], ["Sc", "4b", 0.2278, 0.3071, 0.787], ["Sc", "4b", 0.4657, 0.114, 0.123], ["Co", "2a", 0.7205, 0, 0.4917], ["Ag", "4b", 0.2214, 0.2126, 0.2876]], "relaxed_in": "r²SCAN", "starting_structure": "a calculated one from the Alexandria database"}, "ground_state": {"method": "r²SCAN", "program": "dft", "energy_above_hull_meV_per_atom": 91, "magnetic_order": "ferromagnetic", "kind_of_order_is_decided_in_this_method": false}, "notes_on_the_results": {"notes": ["The plasma frequency is 2.30 eV at 4° from a, 1.54 at 4° from the normal to the ab plane and 1.29 along b, with a root mean square of 1.77.", "The resistivity times λ is 22.7 × 10⁻¹⁶ Ω m² at 4° from a, 40.0 at 4° from the normal to the ab plane and 53.6 along b, with a harmonic mean of 34.2.", "The mean plasma frequency is 1.22 eV for the majority spin and 1.28 eV for the minority spin, which add in squares. In these sums the two spins have 0.31 and 0.33 states per eV and atom, with root-mean-square velocities of 1.99 and 2.03 × 10⁵ m/s. With one relaxation time, the current's spin polarisation is 4%, in favour of the minority spin.", "The remaining notes are on the crystal's structure and ground state.", "The magnetic order is undecided, since a rougher run with opposed spins, which are slight within the atomic spheres, ended near or below parallel spins and wasn't followed up. DFT often gives a metal weak moments that the real one lacks, so this one's may not be real."]}, "run_times": {"this_property": ["r²SCAN single point with band energies, 9 runs (11 atoms, 384 k-points, spin-polarised): from 1.9 min (bands at 320 k-points) to 6.7 min (bands at 678 k-points) on 16 vCPUs, summing to 38 min.", "BoltzTraP2, band interpolation and Boltzmann transport, 4 runs (11 atoms, 17 bands): from 4 s (103 irreducible k-points) to 22 s (2,003 irreducible k-points) on 4 vCPUs (AMD EPYC), summing to 36 s.", "Together these used 10 vCPU-hours."]}}